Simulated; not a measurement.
{"material": "amorphous Si₈₂Al₁₀Ba₈ oxynitride with 69% N", "nominal_atomic_percent": {"Al": 4.18, "Ba": 3.35, "N": 40.13, "O": 18.03, "Si": 34.3}, "how_its_cells_were_made": "The learned potential PET-MAD-S 1.6 cooled 6 melts of about 100 atoms (starting temperature 3700 to 4200 K) at 80 to 93 K/ps, with its pressure corrected to DFT's, to 45% of their starting temperature, and then to 300 K in a few ps. VASP, in r²SCAN+rVV10 without spin, then relaxed each glass's atoms and volume at 0 K. Springs kept the hot anions from pairing. So fast a quench leaves more disorder than a real glass has, and the composition may really crystallise or unmix.", "cell": "Number 4 of 6. One cell's values scatter about the glass's.", "atoms_in_the_cell": {"Al": 4, "Ba": 4, "N": 40, "O": 18, "Si": 34}, "structure": {"method": "A learned potential's quench, last relaxed in r²SCAN+rVV10 by our DFT code.", "cubic_cell_side_angstrom": 10.902, "positions_angstrom": {"Al": [[1.13, 3.46, 4.93], [9.35, 4.89, 4.54], [8.99, 10.16, 9.43], [6.15, 0.79, 3.42]], "Ba": [[6.76, 1.73, 7.84], [3.01, 0.22, 6.19], [0.9, 8.2, 9.9], [4.98, 7.1, 7.98]], "N": [[6.48, 2.27, 4.72], [10.35, 0.51, 10.06], [9.19, 10.14, 7.58], [3.2, 10.53, 0.88], [7.81, 3.48, 9.9], [5.71, 9.04, 0.12], [0.31, 5.21, 10.67], [4.95, 6.74, 1.57], [2.39, 3.97, 9.38], [2.86, 4.69, 1.23], [7.56, 7.66, 7.78], [10.61, 10.52, 5.03], [9.65, 2.33, 1.14], [3.86, 8.93, 2.61], [3.25, 5.22, 7.0], [10.51, 4.13, 5.79], [10.48, 3.2, 8.58], [9.0, 8.31, 10.06], [7.52, 7.52, 1.67], [8.0, 0.69, 3.47], [2.18, 4.62, 4.02], [0.39, 2.21, 3.68], [10.85, 4.64, 2.4], [2.71, 6.45, 9.66], [6.86, 1.5, 0.56], [10.46, 0.0, 2.27], [5.74, 4.16, 0.63], [4.23, 2.49, 7.83], [2.06, 1.27, 9.39], [8.85, 8.92, 3.51], [10.18, 7.29, 1.41], [6.83, 6.39, 10.19], [4.53, 3.87, 5.32], [0.21, 1.26, 7.24], [8.75, 3.42, 3.64], [6.13, 8.04, 3.99], [8.39, 10.0, 1.07], [4.03, 2.05, 10.79], [8.96, 1.79, 6.06], [4.91, 4.68, 3.15]], "O": [[0.68, 5.7, 8.08], [4.66, 8.98, 6.32], [3.81, 6.74, 4.29], [1.68, 6.63, 2.25], [5.85, 10.66, 1.88], [8.44, 6.31, 4.09], [1.24, 9.01, 1.66], [7.24, 9.58, 5.9], [1.32, 1.44, 0.99], [9.17, 5.75, 8.97], [5.14, 2.16, 2.55], [5.25, 10.67, 4.53], [8.58, 5.08, 0.91], [7.33, 10.72, 9.66], [9.55, 8.13, 5.98], [2.25, 2.73, 6.07], [1.97, 10.79, 3.53], [0.42, 8.06, 4.0]], "Si": [[3.57, 3.57, 6.68], [10.13, 5.54, 1.07], [3.3, 2.56, 9.23], [0.56, 7.74, 2.42], [4.58, 5.07, 1.55], [4.69, 7.53, 3.16], [0.37, 1.58, 8.92], [6.9, 10.57, 0.37], [8.32, 8.81, 6.88], [8.23, 2.43, 0.19], [8.14, 2.06, 4.49], [10.65, 0.95, 0.82], [10.11, 3.06, 2.7], [10.09, 8.88, 4.68], [5.42, 2.45, 0.85], [4.65, 9.7, 1.29], [10.23, 2.83, 6.85], [8.85, 10.43, 2.66], [7.24, 4.79, 10.8], [2.3, 5.39, 8.32], [5.39, 3.28, 3.98], [5.78, 9.28, 5.21], [2.15, 5.11, 10.63], [6.2, 7.43, 0.6], [10.55, 4.88, 9.07], [2.64, 1.05, 0.12], [8.18, 7.05, 9.18], [8.82, 8.29, 0.86], [3.75, 5.11, 4.41], [7.71, 7.6, 3.38], [0.4, 0.53, 3.66], [2.48, 9.84, 2.29], [9.9, 0.34, 6.47], [1.69, 5.02, 2.5]]}}, "density": {"method": "The volume that VASP's r²SCAN+rVV10 gave after the learned potential's quench.", "known_error": "It was 4% from the measured density (root mean square) in 45 oxide glasses and dense films.", "g_per_cm3": 3.15}, "thermal_conductivity": {"method": "Calculated by the harmonic theory of Allen and Feldman, in r²SCAN+rVV10 without spin, by our plane-wave PAW DFT code. That relaxed the cell's atoms again at its volume, to 0.003 eV/Å, and found its force constants by perturbation theory, at 500 eV and Γ. They were interpolated to 4×4×4 wavevectors, with the long-ranged forces of the Born charges. A mode's diffusivity sums its couplings to the others by the heat flux, and we gave that sum's delta function a Gaussian's standard deviation of 1.7 meV, which is four spacings of the lower half of the modes. The modes have Bose–Einstein statistics, and the structure is frozen at every temperature. Anharmonicity, the long free paths of sound waves, any electrons' heat and a film's interfaces are left out.", "known_error": "It usually reads low, and it failed its check on films. For about 55 bulk oxide glasses at room temperature, it gave a median 0.8 of the measured value, and 0.65 to 1.1 for eight in ten. About a quarter of those were measured as diffusivities, which we multiplied by our own heat capacities. For 19 oxide and nitride films the median was 0.8 too, but that range was 0.5 to 1.6, and it predicted the changes between one laboratory's films no better than assuming none. In–Zn and In–Ga–Zn oxides read 0.45 to 0.75, and no oxide of Hf or Zr could be checked. Other temperatures are nearly unchecked, and the cold values can be much lower still, as Si₃N₄'s was at 100 K.", "at_300_k_w_per_m_k": 1.02, "along_x_y_and_z_at_300_k_w_per_m_k": [1.01, 1.06, 0.98], "by_temperature_w_per_m_k": {"100 K": 0.376, "150 K": 0.606, "200 K": 0.783, "250 K": 0.915, "300 K": 1.02, "400 K": 1.15, "500 K": 1.24, "600 K": 1.29}}, "dielectric_response": {"method": "Perturbation theory in r²SCAN+rVV10 by our DFT code, on a shifted 2×2×2 mesh, with the ions' part from the harmonic modes at Γ. One soft mode can dominate that part in a cell.", "known_error": "These weren't themselves checked against measurements. In 356 oxide cells both constants were a median 2% above those of a method in VASP, whose static constant erred by about 25% against measured oxides. That one was 1.6 to 1.8 times too high for five of nine films with much La or Zr, and only 0.4 to 0.6 of the four highest measured constants, those of Nb₂O₅, SrTa₂O₆, LaLuO₃ and a bismuth borate.", "electronic_dielectric_constant": 3.43, "static_dielectric_constant": 8.19, "mean_born_charges_e": {"Al": 2.72, "Ba": 2.69, "N": -2.31, "O": -1.96, "Si": 3.13}}, "run_times": ["r²SCAN+rVV10 relaxation, perturbation theory with a field and Allen–Feldman sums in our DFT code (100 atoms): 417 s on 16 vCPUs (AMD EPYC)."]}